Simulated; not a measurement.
{"formula": "V4SiTe4S4", "space_group": "F-43m", "property": "band gap and magnetic moments under pressure", "method": {"name": "r²SCAN, from cells of slightly less and more volume with the shape and atoms relaxed, at 0 K", "program": "dft", "known_error": "In our tests of r²SCAN on nine mostly stiff crystals without moments, the gap's dE/d ln V was on average 1.0 eV from the measured one and its dE/dP 7 meV per GPa, though a soft crystal's error per GPa can be many times that, and those tests say nothing of a magnet's slopes."}, "notes": ["The slopes leave out spin–orbit coupling, which can change them.", "The remaining notes are on the crystal's structure and ground state.", "r²SCAN can choose the wrong magnetic order, or give one to a crystal that really has none."], "caution": "Some of these results are doubtful; see the notes after them.", "values": {"gap_slope_with_pressure_meV_per_GPa": -30.2, "gap_slope_with_log_volume_eV": 1.25, "least_direct_gap_slope_with_log_volume_eV": 0.82, "log_moment_slope_with_log_volume": 1.36, "hydrostatic_bulk_modulus_GPa": 41.5}, "structure": {"cell": {"a": 10.699}, "sites": [["V", "16e", 0.4022, 0.4022, 0.4022], ["Si", "4a", 0, 0, 0], ["Te", "16e", 0.1349, 0.1349, 0.1349], ["S", "16e", 0.6168, 0.6168, 0.6168]], "relaxed_in": "r²SCAN", "starting_structure": "a calculated one, made by putting other elements into a structure from the Materials Project or the Crystallography Open Database and relaxing it with the learned potential PET-OMat"}, "ground_state": {"method": "r²SCAN", "program": "dft", "energy_above_hull_meV_per_atom": 69, "band_gap_eV": 0.32, "band_gap_with_spin_orbit_eV": 0.28, "magnetic_order": "antiferromagnetic", "kind_of_order_is_decided_in_this_method": false}, "notes_on_the_results": {"notes": ["With 1% less and more volume (steps of 0.01 in ln V), and the shape and atoms relaxed, in the same magnetic order, the pressure changes by +0.42 and −0.41 GPa, which is a bulk modulus of 41.5 GPa.", "The r²SCAN gap changes by −13 meV when squeezed and by +12 meV when stretched, so dE/d ln V is 1.25 eV and dE/dP is −30.2 meV per GPa.", "The least direct gap changes by −8 meV when squeezed and by +8 meV when stretched, so its dE/d ln V is 0.82 eV and its dE/dP is −19.7 meV per GPa.", "The integral of the spin density's size, which is 0.59 μB per atom, changes by −1.40% when squeezed and by +1.33% when stretched, so d ln m/d ln V is 1.36.", "A slope of under 1 eV in the volume is within the method's error, so even its sign is unsure.", "The remaining notes are on the crystal's structure and ground state.", "The magnetic order is undecided, since the states that were compared may fill their orbitals differently.", "In its magnetic order, a distortion strains the crystal by up to 1.0% and shifts atoms by up to 0.02 Å, which is averaged out in the structure that is given.", "Without a U, the gap in r²SCAN of a compound with moments on an open d shell can be several times too narrow."]}, "run_times": {"this_property": ["r²SCAN relaxation in a fixed cell, 5 runs (26 atoms, 64 k-points, spin-polarised): from 14 s (1 step) to 1.7 min (6 steps) on 16 vCPUs, summing to 4.3 min.", "r²SCAN single point with band energies, 3 runs (26 atoms, 64 k-points, bands at 22 k-points, spin-polarised): 20 to 38 s each on 16 vCPUs, summing to 88 s.", "Together these used 92 vCPU-minutes."]}}